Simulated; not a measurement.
{"formula": "La2Ti2O7", "space_group": "P2_1", "property": "relaxed structure and ground state", "method": {"name": "revPBE+D3", "program": "dft", "in_general": "The crystal is relaxed with density functional theory in a plane-wave PAW code, using revPBE+D3, with spin. That is revPBE, a GGA functional, with the D3(BJ) correction for dispersion forces. DFT starts from a learned potential's guess (PET-MAD or PET-OMat) where that lies near the starting structure, and from the starting structure too where the guess goes far. A few collinear magnetic orders are tried wherever a moment survives, and the relaxation keeps the starting symmetry unless such an order lowers it. All this is at 0 K, for perfectly ordered crystals, without zero-point energy, spin–orbit coupling or a Hubbard U."}, "structure": {"cell": {"a": 7.772, "b": 5.557, "c": 13.069, "beta": 98.59}, "sites": [["La", "2a", 0.1471, 0, 0.0815], ["La", "2a", 0.2271, 0.5918, 0.404], ["La", "2a", 0.2795, 0.098, 0.6159], ["La", "2a", 0.3503, 0.5506, 0.8876], ["Ti", "2a", 0.032, 0.5851, 0.62], ["Ti", "2a", 0.0769, 0.056, 0.8227], ["Ti", "2a", 0.4168, 0.5516, 0.1737], ["Ti", "2a", 0.4723, 0.0865, 0.3783], ["O", "2a", 0.0357, 0.3292, 0.5188], ["O", "2a", 0.0277, 0.899, 0.6853], ["O", "2a", 0.084, 0.7934, 0.9079], ["O", "2a", 0.1086, 0.3902, 0.7284], ["O", "2a", 0.1244, 0.2763, 0.931], ["O", "2a", 0.174, 0.6392, 0.1956], ["O", "2a", 0.2227, 0.0471, 0.3901], ["O", "2a", 0.2733, 0.6663, 0.593], ["O", "2a", 0.3275, 0.0131, 0.8084], ["O", "2a", 0.3807, 0.2771, 0.1041], ["O", "2a", 0.4047, 0.7654, 0.0597], ["O", "2a", 0.4364, 0.4033, 0.3162], ["O", "2a", 0.4742, 0.3289, 0.5205], ["O", "2a", 0.4936, 0.895, 0.2688]], "relaxed_in": "revPBE+D3", "starting_structure": "a measured one from the Crystallography Open Database", "before_relaxation": {"space_group": "P2_1", "cell": {"a": 7.8, "b": 5.546, "c": 13.011, "beta": 98.6}, "sites": [["La", "2a", 0.1475, 0, 0.0836], ["La", "2a", 0.2259, 0.587, 0.4007], ["La", "2a", 0.2789, 0.0913, 0.6138], ["La", "2a", 0.3502, 0.5387, 0.8909], ["Ti", "2a", 0.032, 0.5783, 0.6191], ["Ti", "2a", 0.078, 0.0467, 0.8228], ["Ti", "2a", 0.4167, 0.5438, 0.1737], ["Ti", "2a", 0.4729, 0.0815, 0.38], ["O", "2a", 0.03, 0.3173, 0.516], ["O", "2a", 0.033, 0.8813, 0.687], ["O", "2a", 0.089, 0.7873, 0.909], ["O", "2a", 0.098, 0.3723, 0.726], ["O", "2a", 0.121, 0.2633, 0.932], ["O", "2a", 0.175, 0.6203, 0.2], ["O", "2a", 0.224, 0.0423, 0.391], ["O", "2a", 0.275, 0.6433, 0.59], ["O", "2a", 0.327, 0.0183, 0.812], ["O", "2a", 0.387, 0.2723, 0.102], ["O", "2a", 0.401, 0.7523, 0.06], ["O", "2a", 0.441, 0.3863, 0.311], ["O", "2a", 0.479, 0.3153, 0.52], ["O", "2a", 0.483, 0.8783, 0.271]]}}, "values": {"volume_Å3_per_atom": 12.68, "density_g_per_cm3": 5.78, "formation_energy_eV_per_atom": -3.294, "band_gap_eV": 2.93, "least_direct_gap_eV": 2.95, "magnetic_order": "none"}, "measured": ["Measured at an unlisted temperature: a = 7.800 Å, b = 5.546 Å, c = 13.011 Å and β = 98.60° (Gasperin, Acta Crystallographica B, 1975; COD 1001022). The relaxed volume is 0.3% larger. In the measured cell, the relaxed fractional coordinates put every atom within 0.10 Å of its measured place."], "notes_on_the_results": {"notes": ["Relaxed La₂Ti₂O₇: space group P2_1, 44 atoms in the primitive cell, 12.68 Å³ per atom, 5.78 g/cm³", "Neighbours: La1 has 7 O at 2.36 to 2.52 Å [2 more O at 3.41 to 3.46 Å]. La2 has 10 O at 2.37 to 3.03 Å [2 more O at 3.35 to 3.37 Å]. La3 has 9 O at 2.42 to 2.93 Å [3 more O at 3.17 to 3.18 Å]. La4 has 8 O at 2.43 to 2.77 Å [2 more O at 3.16 to 3.19 Å]. Ti1, Ti2, Ti3 and Ti4 have 6 O (5 at 1.78 to 2.02 and 1 at 2.26 to 2.31 Å) [TiO₆ octahedron, uneven bonds, angles 78 to 103°]. O1 and O13 have 2 Ti (1 at 1.95 and 1 at 2.26 to 2.29 Å) and 3 La at 2.46 to 2.75 Å. O2, O6, O8, O9 and O12 have 2 Ti at 1.94 to 2.02 Å (138 to 162° apart) and 2 La at 2.37 to 2.77 Å. O3, O5 and O11 have 1 Ti at 1.83 to 1.90 Å and 3 La at 2.43 to 2.52 Å. O4 and O14 have 2 Ti (1 at 1.81 and 1 at 2.26 to 2.31 Å) (150° apart) and 2 La at 2.67 to 2.74 Å. O7 has 2 Ti at 1.98 Å (165° apart) and 3 La (1 at 2.54, 1 at 2.93 and 1 at 3.03 Å). O10 has 1 Ti at 1.78 Å and 2 La at 2.36 and 2.43 Å. The shortest La–Ti distance is 3.32 Å, Ti–Ti 3.70 Å and La–La 3.88 Å.", "Formation energy: −3.294 eV per atom, from double hcp La (space group P6_3/mmc), ω-Ti (space group P6/mmm; revPBE+D3 puts this form 19 meV per atom lower than hcp Ti) and O₂ molecules.", "Magnetism: no moments survive from a start with parallel spins.", "Band gap (revPBE+D3): 2.93 eV, indirect, from a point near k = (0, 0.17, 0) to Γ. At their nearest, the two edges' k-points lie 0.19 Å⁻¹ apart. The least direct gap is 2.95 eV, at Γ. Here k is in the reciprocal axes of the conventional cell."]}, "run_times": {"this_calculation": ["The learned potential PET-MAD, first guess at the structure, which DFT may not use (44 atoms): 22 s on 4 vCPUs (AMD EPYC).", "revPBE+D3 single point, 2 runs (44 atoms): 20 s (18 k-points, spin-polarised) and 27 s (80 k-points) on 16 vCPUs.", "revPBE+D3 relaxation (44 atoms, 18 k-points, 7 steps): 17 s on 16 vCPUs (AMD EPYC).", "revPBE+D3 single point with band energies, 2 runs (44 atoms, 18 k-points): 17 s (bands at 15 k-points) and 44 s (bands at 72 k-points) on 16 vCPUs.", "s-dftd3, D3 dispersion energies at several volumes (44 atoms): 1 s on 4 vCPUs (AMD EPYC).", "Together these used 35 vCPU-minutes."]}}